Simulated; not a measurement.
{"formula": "Na2B2O4(OH)4·6H2O", "space_group": "P-1", "property": "spin–orbit splittings at the band edges", "method": {"name": "r²SCAN with spin–orbit coupling", "program": "dft", "known_error": "In our tests on 11 semiconductors with no atom heavier than tellurium, r²SCAN's split-off energies were typically 5% under the measured ones (in Carrier and Wei, arXiv:cond-mat/0403409), while its gaps are usually too narrow, and its spin splittings have had only one test against measurement (Sakano et al., arXiv:1205.3005)."}, "notes": ["The bands, and so the gap, were made self-consistent with spin–orbit coupling, with no atom moved.", "The crystal has an inversion, which with time reversal keeps every level twofold, so no band's spins are split.", "Coordinates of k are in the reciprocal axes of the conventional cell.", "The remaining notes are on the crystal's structure and ground state.", "The gap in r²SCAN+rVV10 is typically 20 to 30% too narrow, by our tests."], "structure": {"cell": {"a": 6.579, "b": 6.925, "c": 7.149, "alpha": 70.27, "beta": 79.7, "gamma": 65.02}, "sites": [["Na", "1a", 0, 0, 0], ["Na", "1d", 0.5, 0, 0], ["H", "2i", 0.009, 0.6703, 0.499], ["H", "2i", 0.0945, 0.1797, 0.2587], ["H", "2i", 0.1215, 0.5332, 0.2], ["H", "2i", 0.2453, 0.9262, 0.3313], ["H", "2i", 0.3337, 0.5916, 0.1596], ["H", "2i", 0.3342, 0.1288, 0.6463], ["H", "2i", 0.3187, 0.9005, 0.6795], ["H", "2i", 0.3178, 0.4698, 0.9212], ["B", "2i", 0.3087, 0.5089, 0.6305], ["O", "2i", 0.0642, 0.5975, 0.6321], ["O", "2i", 0.1877, 0.0509, 0.2115], ["O", "2i", 0.2017, 0.6126, 0.0975], ["O", "2i", 0.2844, 0.0163, 0.7429], ["O", "2i", 0.3672, 0.7094, 0.5354], ["O", "2i", 0.3884, 0.3647, 0.4969], ["O", "2i", 0.3962, 0.3866, 0.8241]], "relaxed_in": "r²SCAN+rVV10", "starting_structure": "a measured one from the Crystallography Open Database"}, "values": {"r²SCAN_gap_without_the_coupling_eV": 4.85, "r²SCAN_gap_with_the_coupling_eV": 4.85, "valence_top_at": "Γ", "conduction_bottom_at": "zone-boundary point k = (0.5, 0, 0)", "valence_spin_splitting_meV": 0, "valence_spin_splitting_coefficient_α_eV_Å": 0, "conduction_spin_splitting_meV": 0, "conduction_spin_splitting_coefficient_α_eV_Å": 0}, "ground_state": {"method": "r²SCAN+rVV10", "program": "dft", "energy_above_hull_meV_per_atom": 40, "magnetic_order": "none"}, "notes_on_the_results": {"notes": ["Without the coupling, neither edge is a threefold level that lies clear of the other bands, so no split-off energy is given.", "The remaining notes are on the crystal's structure and ground state.", "Its volume ends 6% smaller than in the measured structure from which it began. The calculation leaves out thermal and zero-point expansion."]}, "run_times": {"this_property": ["r²SCAN single point, 2 runs (34 atoms): 7 s (48 k-points) and 15 s (150 k-points) on 16 vCPUs (AMD EPYC).", "r²SCAN single point with band energies, 3 runs (34 atoms, 48 k-points): from 6 s (bands at 30 k-points) to 12 s (bands at 155 k-points) on 16 vCPUs (AMD EPYC), summing to 26 s.", "r²SCAN+SOC single point with band energies (34 atoms, 48 k-points, with a search for the band edges over many further k-points): 20 s on 16 vCPUs (AMD EPYC).", "Together these used 18 vCPU-minutes."]}}